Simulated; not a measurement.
{"formula": "C21H16O2S", "space_group": "P1", "property": "band gap", "method": {"name": "HSE06, without phonons or spin–orbit coupling, but for the values that name the coupling", "program": "dft", "known_error": "In our tests on crystals of molecules or rare-gas atoms, HSE06's gap was 2 to 4.6 eV narrower than our G₀W₀'s and 3.8 narrower than one measured band gap, though 0.3 above one edge of absorption."}, "notes": ["Coordinates of k are in the reciprocal axes of the conventional cell."], "values": {"band_gap_eV": 4.01, "gap_type": "direct", "valence_top_at": "zone-boundary point k = (0, 0.5, 0.5)", "conduction_bottom_at": "zone-boundary point k = (0, 0.5, 0.5)", "least_direct_gap_eV": 4.01, "band_gap_with_spin_orbit_eV": 4.01}, "structure": {"cell": {"a": 8.418, "b": 8.873, "c": 11.23, "alpha": 76.35, "beta": 81.1, "gamma": 74.92}, "sites": [["C", "1a", 0, 0, 0], ["C", "1a", -0.0101, 0.2324, 0.3469], ["C", "1a", 0.0132, 0.641, 0.395], ["C", "1a", 0.0279, 0.4359, 0.8679], ["C", "1a", 0.0605, 0.4812, 0.4561], ["C", "1a", 0.1119, 0.8967, 0.8049], ["C", "1a", 0.1125, 0.7181, 0.2864], ["C", "1a", 0.1494, 0.2776, 0.2918], ["C", "1a", 0.1554, 0.629, 0.6996], ["C", "1a", 0.1605, 0.4736, 0.7687], ["C", "1a", 0.2477, 0.6646, 0.976], ["C", "1a", 0.2508, 0.7854, 0.8726], ["C", "1a", 0.2741, 0.6577, 0.6009], ["C", "1a", 0.2789, 0.1458, 0.245], ["C", "1a", 0.2931, 0.3521, 0.7396], ["C", "1a", 0.3006, 0.1396, 0.1204], ["C", "1a", 0.3645, 0.9442, 0.705], ["C", "1a", 0.3714, 0.0237, 0.3278], ["C", "1a", 0.3995, 0.8158, 0.813], ["C", "1a", 0.3982, 0.5782, 0.019], ["C", "1a", 0.4046, 0.5342, 0.5737], ["C", "1a", 0.4154, 0.3814, 0.645], ["C", "1a", 0.4134, 0.0126, 0.0794], ["C", "1a", 0.484, 0.8975, 0.2857], ["C", "1a", 0.5059, 0.8913, 0.1615], ["C", "1a", 0.5483, 0.6108, 0.96], ["C", "1a", 0.5507, 0.7304, 0.855], ["C", "1a", 0.6665, 0.2096, 0.4173], ["C", "1a", 0.6972, 0.3335, 0.322], ["C", "1a", 0.7239, 0.198, 0.8918], ["C", "1a", 0.7386, 0.1896, 0.0152], ["C", "1a", 0.7661, 0.6711, 0.5403], ["C", "1a", 0.7961, 0.1014, 0.4781], ["C", "1a", 0.8171, 0.5139, 0.6023], ["C", "1a", 0.8457, 0.106, 0.8231], ["C", "1a", 0.8609, 0.3422, 0.2885], ["C", "1a", 0.8774, 0.0916, 0.0687], ["C", "1a", 0.8635, 0.7324, 0.4386], ["C", "1a", 0.9309, 0.4575, 0.1937], ["C", "1a", 0.9598, 0.1107, 0.4437], ["C", "1a", 0.9643, 0.4198, 0.5603], ["C", "1a", 0.9842, 0.0041, 0.8775], ["H", "1a", -0.0929, 0.4739, 0.8322], ["H", "1a", 0.0073, 0.2974, 0.6075], ["H", "1a", 0.0584, 0.0272, 0.4932], ["H", "1a", 0.0563, 0.7307, 0.2021], ["H", "1a", 0.1081, 0.9251, 0.0427], ["H", "1a", 0.0504, 0.3079, 0.9049], ["H", "1a", 0.1323, 0.6386, 0.0225], ["H", "1a", 0.1141, 0.8377, 0.2955], ["H", "1a", 0.2394, 0.6491, 0.2757], ["H", "1a", 0.23, 0.2343, 0.0558], ["H", "1a", 0.2634, 0.7771, 0.5451], ["H", "1a", 0.2988, 0.2315, 0.7921], ["H", "1a", 0.3575, 0.0284, 0.4246], ["H", "1a", 0.3975, 0.4842, 0.1008], ["H", "1a", 0.4309, 0.0094, -0.0178], ["H", "1a", 0.497, 0.5564, 0.4973], ["H", "1a", 0.5164, 0.2838, 0.6251], ["H", "1a", 0.5563, 0.804, 0.3503], ["H", "1a", 0.5418, 0.196, 0.4468], ["H", "1a", 0.596, 0.7939, 0.1291], ["H", "1a", 0.5975, 0.4204, 0.2757], ["H", "1a", 0.6159, 0.2754, 0.8496], ["H", "1a", 0.6634, 0.5443, 0.9972], ["H", "1a", 0.6658, 0.7575, 0.8083], ["H", "1a", 0.6412, 0.258, 0.0696], ["H", "1a", 0.6511, 0.7466, 0.5716], ["H", "1a", 0.7421, 0.465, 0.6822], ["H", "1a", 0.7675, 0.0079, 0.5536], ["H", "1a", 0.8328, 0.1121, 0.7273], ["H", "1a", 0.8236, 0.8549, 0.3906], ["H", "1a", 0.8905, 0.085, 0.1645], ["H", "1a", 1.0179, 0.4979, 0.9428], ["O", "1a", 0.0997, 0.4108, 0.1916], ["O", "1a", 0.1966, 0.9937, 0.703], ["O", "1a", 0.4581, 0.003, 0.626], ["O", "1a", 0.8653, 0.5756, 0.1242], ["S", "1a", -0.0038, 0.7889, 0.7397], ["S", "1a", 0.2393, 0.349, 0.4025]], "relaxed_in": "r²SCAN+rVV10", "starting_structure": "a measured one from the Crystallography Open Database"}, "ground_state": {"method": "r²SCAN+rVV10", "program": "dft", "energy_above_hull_meV_per_atom": 179, "band_gap_eV": 3.18, "magnetic_order": "none"}, "notes_on_the_results": {"notes": ["Spin–orbit coupling doesn't change the gap in r²SCAN on this structure, and so is taken not to change HSE06's.", "The remaining notes are on the crystal's structure and ground state.", "Its volume ends 8% smaller than in the measured structure from which it began. The calculation leaves out thermal and zero-point expansion."]}, "run_times": {"this_property": ["HSE06 single point with band energies (80 atoms, 8 k-points, bands at 4 k-points): 66 s on 32 vCPUs (Intel Xeon).", "r²SCAN single point, 2 runs (80 atoms): 32 s (18 k-points) and 96 s (60 k-points) on 16 vCPUs (Intel Xeon).", "r²SCAN single point with band energies, 3 runs (80 atoms, 18 k-points): from 51 s (bands at 30 k-points) to 2.1 min (bands at 95 k-points) on 16 vCPUs (Intel Xeon), summing to 3.9 min.", "r²SCAN+SOC single point with band energies (80 atoms, 18 k-points, with a search for the band edges over many further k-points): 3.7 min on 16 vCPUs (Intel Xeon).", "Together these used 3.2 vCPU-hours.", "Of these, the runs added for a study of the band edges with spin–orbit coupling (methods run: r²SCAN, r²SCAN+SOC) used 2.6 vCPU-hours.", "A calculation may also rest on runs that weren't added for it."]}}